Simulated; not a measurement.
{"formula": "Y5Rh4In", "space_group": "P4/mmm", "property": "orbital make-up of the electronic states", "method": {"name": "r²SCAN, with Löwdin's projections of the states", "program": "our DFT code", "known_error": "In our tests on 61 crystals, our DFT code and VASP agreed within 0.05 eV on a centre and 1 point on a share nine times in ten, but another choice of orbitals often changes a share by 10 to 60% of itself, and typically moves a centre by 0.1 eV, or by 0.3 for an early metal's d and 0.7 for a metal's p."}, "notes": ["Our DFT code projects the states on free atoms' orbitals, made orthogonal by Löwdin's method, and our own script averages over energy, so counts and shares are approximate.", "A shell's centre is the mean energy of the middle 80% of its filled states, over all its element's atoms, and its marks are the means around their 10% and 90% points. Its count includes its share of the bonds, so a formally empty shell has one too.", "Energies are from the Fermi level, and states are counted down to −12 eV, or −17 for Y 4d, In 5s and In 5p. A shell may have gaps between its marks, so its centre is a mean and needn't be a level. Weight in a distant band can pull a mark far out, and the centre too.", "Densities of states are of both spins, and are converged to about 5%, except beside narrow peaks and in dips. Those at the Fermi level are averaged over about 0.1 eV, so beside a steep edge they take in its tail.", "The rest of the states lies in shells that aren't named, such as most elements' outer s, or in no orbital, as between the atoms. Most metals' empty p shells aren't projected on, so their neighbours' counts and shares take in part of that weight.", "The d shell of Y is wide enough to take in part of the neighbours' states, so its weight in the filled states and at the Fermi level can be too high.", "These states are calculated without spin–orbit coupling, which would split In 5p."], "structure": {"cell": {"a": 3.402, "c": 18.396}, "sites": [["Y", "1a", 0, 0, 0], ["Y", "2g", 0, 0, 0.1878], ["Y", "2g", 0, 0, 0.3749], ["Rh", "2h", 0.5, 0.5, 0.0939], ["Rh", "2h", 0.5, 0.5, 0.2831], ["In", "1d", 0.5, 0.5, 0.5]], "relaxed_in": "r²SCAN", "starting_structure": "a calculated one from the Alexandria database"}, "values": {"filled_shells": {"Y 4d": {"electrons_per_atom": 2.0, "centre_eV": -2.43, "lower_mark_eV": -3.9, "upper_mark_eV": -0.6}, "Rh 4d": {"electrons_per_atom": 8.4, "centre_eV": -2.49, "lower_mark_eV": -3.5, "upper_mark_eV": -1.5}, "In 5s": {"electrons_per_atom": 1.2, "centre_eV": -5.68, "lower_mark_eV": -7.5, "upper_mark_eV": -2.6}, "In 5p": {"electrons_per_atom": 2.3, "centre_eV": -2.12, "lower_mark_eV": -5.5, "upper_mark_eV": -0.5}}, "states_at_the_fermi_level_per_eV_per_atom": 0.44, "mean_states_per_eV_per_atom_in_ranges_from_the_fermi_level": {"−1.5 to 0 eV": 0.51, "−0.3 to 0 eV": 0.38, "0 to 0.3 eV": 0.5, "0 to 1.5 eV": 0.67}, "shares_at_the_fermi_level_percent": {"Y 4d": 38, "Rh 4d": 38, "In 5p": 10, "In 5s": 1, "the rest": 14}, "states_at_the_fermi_level_per_eV_per_atom_of_its_element": {"Y 4d": 0.33, "Rh 4d": 0.41, "In 5s": 0.036, "In 5p": 0.42}}, "ground_state": {"method": "r²SCAN", "program": "our DFT code", "energy_above_hull_meV_per_atom": 18, "magnetic_order": "none"}, "notes_on_the_results": {"notes": ["Within 1.5 eV of the Fermi level the density of states, per eV and atom and averaged over about 0.1 eV, is highest (0.84) at +1.30 eV. Within 1.5 eV of the Fermi level it is lowest (0.36) at −0.20 eV."]}, "run_times": {"this_property": ["Our DFT code, r²SCAN single point with density of states (10 atoms, 300 k-points, 1,444-point k-mesh for the density of states): 20 s on 16 vCPUs (AMD EPYC)."]}}